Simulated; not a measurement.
{"formula": "PtS", "space_group": "P4_2/m", "property": "vacancy", "of": {"defect": "Pt vacancy", "site": ["Pt", "2e", 0, 0, 0.25], "charge": 0}, "method": {"name": "r²SCAN supercell, relaxed in a fixed cell", "program": "dft", "known_error": "In 25 pure metals the vacancy's energy was 0.3 eV from the measured one on average and up to 1.1 eV off, and five vacancies other than O's in compounds with a gap were 0.2 to 1.1 eV too low; no alloy or metallic compound was checked, and of magnetic compounds only two oxides, whose O vacancies were 0.3 and 0.9 eV too high."}, "notes": ["Those differ slightly, which adds to the error of any difference between the runs, and can by itself fail a check.", "It is in a supercell of 64 atoms that repeats every 11.3 Å.", "In the compound the chemical potential of Pt is at most its element's, and wherever it is lower, the vacancy costs less by as much.", "This functional tends to spread holes that may really be localised, with a distortion and a deep level, and no starting structure was made to localise a single one.", "Only the neutral defect was calculated, though in a crystal with a gap a charged one may cost less.", "An element's sites are numbered in the order in which the structure lists them.", "The values leave out spin–orbit coupling.", "The remaining notes are on the crystal's structure and ground state.", "A real form can lie above another if it is made at high pressure or temperature. DFT can also misrank two forms, as r²SCAN puts rutile above anatase, and hcp Co above bcc."], "caution": "The crystal's structure or ground state is in some doubt; see the notes after the results.", "values": {"formation_energy_with_its_atom_put_in_its_element_eV": 2.28, "the_same_with_no_atom_moved_eV": 2.4, "element_as": "fcc Pt (space group Fm-3m)", "change_of_net_moment_muB": 0.0}, "structure": {"cell": {"a": 6.45, "c": 6.616}, "sites": [["Pt", "2c", 0, 0.5, 0], ["Pt", "2e", 0, 0, 0.25], ["Pt", "4j", 0.4709, 0.2556, 0], ["S", "8k", 0.1937, 0.3072, 0.2269]], "relaxed_in": "r²SCAN", "starting_structure": "a calculated one from the Materials Project"}, "ground_state": {"method": "r²SCAN", "program": "dft", "energy_above_hull_meV_per_atom": 36, "magnetic_order": "none"}, "notes_on_the_results": {"notes": ["Of the sites that DFT relaxed, the cheapest is Pt2.", "Relaxing moves the nearest atoms: 4 S by 0.01 Å outwards.", "The crystal's gap in r²SCAN is 0.46 eV, and the vacancy leaves 2.0 holes in the valence band or near it. Electrons or holes crowd the band of so small a cell, and an estimate of that, 0.06 eV, has been taken off the energy.", "A learned potential (PET-OMat) gave DFT its first guesses, and found no other low minimum by pushing the atoms around this vacancy. 11 further starting structures for DFT had a new bond or two between the vacancy's anions. Those gave no clearly lower form. Also relaxed: Pt3, at the same energy (its largest move is Pt's 0.08 Å); Pt1, 0.10 eV higher (its largest move is S's 0.05 Å).", "The remaining notes are on the crystal's structure and ground state.", "The crystal lies 36 meV per atom above another structure of this formula, a measured one (COD 1011334) in space group P4_2/mmc.", "In r²SCAN, a gap as narrow as this crystal's is often half the real one, or less."]}, "run_times": {"this_property": ["The learned potential PET-OMat, relaxations of a supercell with a vacancy (63 atoms, 3 defect positions): 50 s on 16 vCPUs (AMD EPYC).", "r²SCAN relaxation in a fixed cell, 27 runs (2×2×2 k-mesh): from 17 s (64 atoms, 4 steps) to 1.8 min (63 atoms, spin-polarised, 2 steps) on 16 vCPUs, summing to 24 min.", "r²SCAN single point, 48 runs (63 atoms): from 16 s (2×2×2 k-mesh) to 3.0 min (32 k-points, spin-polarised) on 16 vCPUs, summing to 59 min.", "r²SCAN single point (16 atoms, 32 k-points): 9 s on 4 vCPUs (AMD EPYC).", "r²SCAN single point (63 atoms, 2×2×2 k-mesh, spin-polarised): 2.0 min on 32 vCPUs (Intel Xeon).", "r²SCAN relaxation in a fixed cell (63 atoms, 2×2×2 k-mesh, spin-polarised, 2 steps): 5.3 min on 16 vCPUs (AMD EPYC).", "r²SCAN single point, 3 runs (63 atoms, 2×2×2 k-mesh, spin-polarised): 4.4 to 7.0 min each on 16 vCPUs (AMD EPYC), summing to 16 min.", "Together these used 29 vCPU-hours.", "Its runs, timed or not, include those on the perfect crystal, but not any shared ones behind its element's energy."]}}